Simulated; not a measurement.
{"formula": "Sr6YGa(BO3)6", "space_group": "R-3", "property": "orbital make-up of the electronic states", "method": {"name": "r²SCAN, with Löwdin's projections of the states", "program": "our DFT code", "known_error": "In our tests on 61 crystals, our DFT code and VASP agreed within 0.05 eV on a centre and 1 point on a share nine times in ten, but another choice of orbitals often changes a share by 10 to 60% of itself, and typically moves a centre by 0.1 eV, or by 0.3 for an early metal's d and 0.7 for a metal's p."}, "notes": ["Our DFT code projects the states on free atoms' orbitals, made orthogonal by Löwdin's method, and our own script averages over energy, so counts and shares are approximate.", "A shell's centre is the mean energy of the middle 80% of its filled states, over all its element's atoms, and its marks are the means around their 10% and 90% points. Its count includes its share of the bonds, so a formally empty shell has one too.", "What a shell has below the lowest energy that is counted, as in the 2s bands of N, O and F, is left out, so its count can be short.", "Energies are from the valence-band top, and states are counted down to −12 eV, or −17 for Ga 4s. A shell may have gaps between its marks, so its centre is a mean and needn't be a level. Weight in a distant band can pull a mark far out, and the centre too.", "The shares of the highest filled and the lowest empty state are means over any states that are degenerate with them. Those within 0.3 eV can differ, since a flatter band nearby can outweigh that state.", "The empty d shell of Sr is projected on for the shares, and not for the counts.", "The d shells of Sr and Y are wide enough to take in part of the neighbours' states, so their weight in the filled states can be too high.", "The remaining notes are on the crystal's structure and ground state.", "The gap in r²SCAN is typically 20 to 30% too narrow, by our tests."], "caution": "Some of these results are doubtful; see the notes after them.", "values": {"filled_shells": {"Y 4d": {"electrons_per_atom": 1.1, "centre_eV": -3.1, "lower_mark_eV": -5.2, "upper_mark_eV": -1.0}, "Ga 4s": {"electrons_per_atom": 0.5, "centre_eV": -6.89, "lower_mark_eV": -7.6, "upper_mark_eV": -2.6}, "Ga 4p": {"electrons_per_atom": 0.8, "centre_eV": -4.75, "lower_mark_eV": -6.2, "upper_mark_eV": -1.7}, "B 2p": {"electrons_per_atom": 1.0, "centre_eV": -4.01, "lower_mark_eV": -4.9, "upper_mark_eV": -2.9}, "O 2p": {"electrons_per_atom": 5.0, "centre_eV": -2.31, "lower_mark_eV": -5.1, "upper_mark_eV": -0.4}}, "shares_within_0.3_eV_of_the_valence_band_top_percent": {"O 2p": 95, "Sr 4d": 3, "the rest": 2}, "shares_within_0.3_eV_of_the_conduction_band_bottom_percent": {"Ga 4s": 13, "O 2p": 7, "Sr 4d": 5, "B 2p": 4, "the rest": 70}, "shares_of_the_highest_filled_state_percent": {"O 2p": 96, "Sr 4d": 2, "the rest": 2}, "shares_of_the_lowest_empty_state_percent": {"Ga 4s": 12, "O 2p": 5, "Sr 4d": 4, "B 2p": 3, "the rest": 76}}, "structure": {"cell": {"a": 12.19, "c": 9.134}, "sites": [["Sr", "18f", 0.0422, 0.4715, 0.305], ["Y", "3a", 0, 0, 0], ["Ga", "3b", 0, 0, 0.5], ["B", "18f", 0.057, 0.1919, 0.2419], ["O", "18f", 0.0069, 0.2628, 0.1914], ["O", "18f", 0.0324, 0.8714, 0.151], ["O", "18f", 0.0433, 0.1563, 0.3879]], "relaxed_in": "r²SCAN", "starting_structure": "a calculated one from the Materials Cloud three-dimensional crystals database, as copied in the data set Massive Atomic Diversity"}, "ground_state": {"method": "r²SCAN", "program": "our DFT code", "energy_above_hull_meV_per_atom": 0, "magnetic_order": "none"}, "notes_on_the_results": {"notes": ["The rest of the states lies in shells that aren't named, such as most elements' outer s, or in no orbital, as between the atoms. At the conduction-band bottom it is so large that the named shells are a poor description. Most metals' empty p shells aren't projected on, so their neighbours' counts and shares take in part of that weight."]}, "run_times": {"this_property": ["Our DFT code, r²SCAN single point with density of states, 2 runs (32 atoms, 4×4×4 k-mesh, 8×8×8 k-mesh for the density of states): 44 to 47 s each on 16 vCPUs (AMD EPYC).", "Of these, the runs added for the analysis of the shells used 12 vCPU-minutes.", "Of these, the runs added for the analysis of the band edges used 13 vCPU-minutes."]}}